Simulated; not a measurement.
{"formula": "YPd4Au3", "space_group": "Pmma", "property": "plasma frequency and Fermi velocity", "method": {"name": "r²SCAN", "program": "The DFT code and BoltzTraP2 26.3.1", "known_error": "In our tests on 28 metals, its plasma frequencies missed the measured ones by 13% in the median and were mostly too high, most of all in the magnets Fe and FeSn, at 1.7 and 2.6 times the measured."}, "notes": ["BoltzTraP2 interpolated the bands from 880 irreducible k-points. The sums over the Fermi surface are at 300 K, without spin–orbit coupling. The plasma frequency is Drude's, unscreened. All electrons are taken to have one mean free path λ, which isn't calculated. Correlations that make electrons heavier are left out."], "values": {"plasma_frequency_eV": 4.36, "rms_fermi_velocity_1e5_m_per_s": 6.51, "resistivity_times_mean_free_path_1e-16_ohm_m2": 17.8, "lowest_plasma_frequency_eV": 3.11, "highest_plasma_frequency_eV": 5.08, "resistivity_times_mean_free_path_along_best_axis_1e-16_ohm_m2": 13.4, "resistivity_times_mean_free_path_along_worst_axis_1e-16_ohm_m2": 33.9}, "structure": {"cell": {"a": 9.305, "b": 6.015, "c": 4.89}, "sites": [["Y", "2a", 0, 0, 0], ["Pd", "4h", 0, 0.2557, 0.5], ["Pd", "4k", 0.25, 0.2614, 0.1408], ["Au", "2b", 0, 0.5, 0], ["Au", "2e", 0.25, 0, 0.6053], ["Au", "2f", 0.25, 0.5, 0.6449]], "relaxed_in": "r²SCAN", "starting_structure": "a calculated one from the Alexandria database"}, "ground_state": {"method": "r²SCAN", "program": "dft", "energy_above_hull_meV_per_atom": 24, "magnetic_order": "none"}, "notes_on_the_results": {"notes": ["The plasma frequency is 5.08 eV along a, 4.64 along c and 3.11 along b, with a root mean square of 4.36. On their own k-mesh, these sums have 0.29 states per eV and atom at the Fermi level.", "The resistivity times λ is 13.4 × 10⁻¹⁶ Ω m² along a, 15.5 along c and 33.9 along b, with a harmonic mean of 17.8."]}, "run_times": {"this_property": ["r²SCAN single point with band energies, 8 runs (16 atoms, 180 k-points): from 11 s (bands at 60 k-points) to 67 s (bands at 320 k-points) on 16 vCPUs, summing to 4.9 min.", "BoltzTraP2, band interpolation and Boltzmann transport, 4 runs (16 atoms, 6 bands): from 5 s (60 irreducible k-points) to 11 s (880 irreducible k-points) on 4 vCPUs (AMD EPYC), summing to 27 s.", "Together these used 80 vCPU-minutes."]}}